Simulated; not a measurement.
{"material": "amorphous LaAlO₃", "defect": "interstitial Li", "method": "These results are calculated by density functional theory, in the hybrid HSE06 unless a key names another functional. The film is modelled by 6 periodic cells, with no surface, which were chosen from 8 for a low energy and a wide gap. First the learned potential PET-MAD-S 1.6 quenched them from the melt at about 60 K/ps, with springs to keep hot anions from pairing. r²SCAN then aged each by keeping whichever of over 100 local disturbances lowered it, and r²SCAN+rVV10 relaxed it to zero stress. Plain r²SCAN then relaxed its atoms once more. Each site is a random hollow of a cell. The film only relaxes about the defect, and isn't melted or annealed with it, so an impurity that was there during growth may be bonded otherwise. The search can move the defect by a bond or more, and to another place at each charge. Our plane-wave PAW DFT code relaxed each charge at fixed volume and spin, first in r²SCAN (500 eV) from distorted starts and from the neighbouring charges' structures, and then in HSE06 (450 eV) from the best of those, at the k-point (¼, ¼, ¼), with Γ too for the band edges. Spin–orbit coupling and zero-point motion are left out. Charged cells have Kumagai and Oba's correction, and vertical levels that of Gake et al., both in our own code, with the film's dielectric constants from perturbation theory in r²SCAN, at Γ in one to three of its cells.", "known_error": "In our tests, mostly on vacancies, H and main-group guests in oxides and nitrides, a site's thermodynamic level in HSE06 moved by 0.05 eV in VASP at the same structures (root mean square), by 0.2 in a cell four times as large, and by 0.2 with 60% more starts, which moved a mean of six sites by 0.1. Most hardly moved, and a few by 1 eV or more. Those starts moved HSE06's vertical levels by 0.4 eV, and formation energies in both HSE06 and r²SCAN by 0.2, apart from two sites in Si₃N₄. Where we compared them, HSE06's gaps of such cells lay from about 1.5 eV under measured ones (SiO₂ and AlN) to about 1 over (Nb₂O₅), so whether a level near an edge is in a real film's gap isn't settled.", "check_against_measurements": "In HSE06, eleven vertical levels in amorphous oxides were 0.9 eV from measured absorption, photoemission and detrapping energies (root mean square), which misses our bar of 0.6, though an absorption also has the attraction that these leave out. The error in a change was 1.2 eV, against 2.1 for predicting none. HSE06's thermodynamic levels in two silicate glasses failed against redox potentials in melts: under 80% of pairs were in order, and changes were worse than predicting none. A melt compensates each charge and these cells don't, and the errors follow the defect's charge, by about 1 eV for each unit.", "definitions": "A level is the Fermi level at which two relaxed charges are equal in energy, whatever barrier lies between them. A vertical level keeps the atoms of its first charge, and has no attraction between electron and hole. Each method's edges are its own highest filled and lowest empty levels of the same cell with nothing added. They can be tail states, and they and the film's own traps can lie on the miscoordinated atoms that a fast quench leaves. U is the level at which a charge gains an electron less that at which it loses one. It is given only at sites where every carrier is on or beside the defect, and the spin on the Li changes in both steps with no bond between anions made or broken, so its mean needn't be the difference of the mean levels. A carrier counts as spread if under about half of it lies in a sphere of 15 atoms' volume. So small a cell can't hold a shallow, hydrogen-like state. A state with no unpaired electron is spin-restricted. Each method has its own state of each charge, which is the lowest that it found, except that one with a spread carrier has to be 0.7 eV lower to count, and one with a carrier trapped elsewhere 0.5 eV. Charges that weren't tried can be lower, as the film itself can trap further carriers. A bond is any contact within 0.45 Å of the covalent radii's sum that no third atom bridges at over 80°. Formation energies have the Fermi level at the method's own valence edge, and exchange atoms with bcc Li. They leave out what the glass itself gained, where undoing the defect shows a gain. If the Li held all the change, its formal valence would be the charge.", "charges_tried": ["+1", "0"], "sites": 6, "levels": [{"charges": "+1/0", "above_valence_edge_in_hse06_ev": {"mean": 4.66, "standard_deviation": 0.24, "sites": 6}, "below_conduction_edge_in_hse06_ev": {"mean": 0.6, "standard_deviation": 0.24, "sites": 6}, "above_valence_edge_by_site_in_hse06_ev": [4.41, 4.95, 4.95, 4.43, 4.59, 4.65], "above_valence_edge_where_all_carriers_are_on_or_beside_the_defect_in_hse06_ev": {"mean": 4.79, "standard_deviation": 0.19, "sites": 4}, "above_valence_edge_in_r2scan_ev": {"mean": 3.83, "standard_deviation": 0.21, "sites": 6}, "notes_on_hse06": ["At 2 of the 6 sites a carrier lies mainly on the film's atoms beyond the defect's first neighbours at charge 0, in a trap that the film has anyway or that the defect made."]}], "vertical_levels": [{"from_charge": "0", "to_charge": "+1", "above_valence_edge_in_hse06_ev": {"mean": 3.56, "sites": 1}, "below_conduction_edge_in_hse06_ev": {"mean": 1.74, "sites": 1}, "above_valence_edge_by_site_in_hse06_ev": [null, 3.56, null, null, null, null], "notes_on_hse06": ["At 5 of the 6 sites there is no value, as a carrier lay away from the defect, the orbital nearest the gap wasn't the defect's, the changed state wasn't found on it, or a calculation failed. The mean leaves such sites out."]}], "states_in_hse06": [{"charge": "+1", "sites_where_it_is_the_lowest_of_the_charges_tried_somewhere_in_the_gap": 6, "sites_by_unpaired_electrons": {"0": 6}, "bonds_of_the_added_Li": {"O": {"mean_number": 4.0, "mean_length_angstrom": 1.99}}, "formation_energy_in_r2scan_ev": {"mean": -3.37, "standard_deviation": 0.31, "sites": 6}}, {"charge": "0", "sites_by_where_its_carriers_lie": {"on or beside the defect": 4, "some trapped elsewhere in the film": 2}, "sites_where_it_is_the_lowest_of_the_charges_tried_somewhere_in_the_gap": 6, "sites_by_unpaired_electrons": {"1": 6}, "sites_by_element_with_most_spin": {"La": 4, "Li": 2}, "the_guests_spin_and_bonds_are_of": "the 4 of these sites with no carrier elsewhere", "spin_on_the_added_Li_where_the_state_has_unpaired_electrons": {"mean": 0.23, "standard_deviation": 0.06, "sites": 4}, "bonds_of_the_added_Li": {"O": {"mean_number": 3.5, "mean_length_angstrom": 2.0}, "La": {"mean_number": 0.2, "mean_length_angstrom": 3.46}}, "formation_energy_in_r2scan_ev": {"mean": 0.47, "standard_deviation": 0.28, "sites": 6}}], "film": {"cells": 6, "atoms_in_a_cell": {"Al": 21, "La": 21, "O": 63}, "atoms_of_all_its_cells_by_number_of_bonds_in_r2scan": {"Al": {"4": 109, "5": 17}, "La": {"5": 3, "6": 33, "7": 62, "8": 23, "9": 5}, "O": {"3": 127, "4": 239, "5": 12}}, "density_in_r2scan_rvv10_g_per_cm3": 4.96, "static_dielectric_constant_in_r2scan": 16.1, "electronic_dielectric_constant_in_r2scan": 3.51, "gap_in_hse06_ev": 5.27, "gap_in_r2scan_ev": 4.18, "cells_found_to_trap_one_hole_stably_with_nothing_added_in_hse06": "6 of 6", "level_of_that_hole_above_valence_edge_in_hse06_ev": {"mean": 0.91, "standard_deviation": 0.12, "sites": 6}, "cells_found_to_trap_one_electron_stably_with_nothing_added_in_hse06": "6 of 6", "level_of_that_electron_above_valence_edge_in_hse06_ev": {"mean": 4.81, "standard_deviation": 0.15, "sites": 6}}, "run_times": ["a batch of r²SCAN relaxations in our DFT code, 60 runs (105 to 106 atoms): 17 to 998 s each on 16 vCPUs (AMD EPYC, Intel Xeon).", "a batch of r²SCAN single points in our DFT code, 6 runs (105 atoms): 11 to 14 s each on 16 vCPUs (AMD EPYC).", "a batch of HSE06 relaxations in our DFT code, 28 runs (105 to 106 atoms): 71 to 1,117 s each on 16 vCPUs (AMD EPYC).", "a batch of HSE06 single points in our DFT code, 7 runs (105 to 106 atoms): 31 to 103 s each on 16 vCPUs (AMD EPYC)."]}